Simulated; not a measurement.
{"formula": "La2Fe2Ge2N", "space_group": "C2/m", "property": "Bader charges", "method": {"name": "r²SCAN, with Bader's analysis of the density", "program": "our DFT code", "known_error": "In our tests on over 100 crystals, our DFT code's and VASP's mean charges of an element differed by 0.01 e in the median, and by about 0.3 e at most, in perchlorates, where our DFT code's match a calculation with all the electrons."}, "notes": ["A Bader charge is not an oxidation state: in a salt it's usually smaller, and in an alloy it also counts how the atoms share the space.", "Our own script averages the atoms' charges, and gives any maximum of the density on a bond between two like atoms of a non-metal or metalloid to those atoms.", "Electrons between the atoms, as in an electride, count as an atom's unless the density has a maximum there.", "The remaining notes are on the crystal's structure and ground state.", "r²SCAN can give a metal moments that are too large, or that the real one lacks, and can choose the wrong order."], "caution": "The crystal's structure or ground state is in some doubt; see the notes after the results.", "values": {"mean_charges_e": {"La": 1.55, "Fe": 0.37, "Ge": -1.13, "N": -1.59}, "mean_basin_volumes_Å3": {"La": 21.8, "Fe": 13.4, "Ge": 24.6, "N": 13.3}}, "structure": {"cell": {"a": 11.292, "b": 4.03, "c": 7.212, "beta": 125.92}, "sites": [["La", "4i", 0.4468, 0, 0.7105], ["Fe", "4i", 0.1871, 0, 0.0728], ["Ge", "4i", 0.1759, 0, 0.7189], ["N", "2a", 0, 0, 0]], "relaxed_in": "r²SCAN", "starting_structure": "a calculated one, made by putting other elements into a structure from the Materials Project or the Crystallography Open Database and relaxing it with the learned potential PET-OMat"}, "ground_state": {"method": "r²SCAN", "program": "our DFT code", "energy_above_hull_meV_per_atom": 4, "magnetic_order": "antiferromagnetic"}, "notes_on_the_results": {"notes": ["The remaining notes are on the crystal's structure and ground state.", "In its magnetic order, a distortion shifts atoms by up to 0.03 Å, which is averaged out in the structure that is given."]}, "run_times": {"this_property": ["Our DFT code, r²SCAN single point with Bader charges (14 atoms, 432 k-points, spin-polarised): 94 s on 16 vCPUs (AMD EPYC)."]}}